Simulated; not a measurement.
{"formula": "Ba5Y8Ni4O21", "space_group": "I4/m", "property": "Bader charges", "method": {"name": "r²SCAN+U (U = 2.4 eV on Ni), with Bader's analysis of the density", "program": "our DFT code", "known_error": "In our tests on over 100 crystals, our DFT code's and VASP's mean charges of an element differed by 0.01 e in the median, and by about 0.3 e at most, in perchlorates, where our DFT code's match a calculation with all the electrons."}, "notes": ["Sites are numbered by element in the order of the structure's list, and are given only where an element's atoms differ by 0.05 e or more.", "A Bader charge is not an oxidation state: in a salt it's usually smaller, and in an alloy it also counts how the atoms share the space.", "Our own script averages the atoms' charges, and gives any maximum of the density on a bond between two like atoms of a non-metal or metalloid to those atoms.", "The remaining notes are on the crystal's structure and ground state.", "In our tests on oxides of divalent Mn or Ni, the gap in r²SCAN with a U was mostly too narrow, by up to 1.8 eV.", "r²SCAN+U can choose the wrong magnetic order, or give one to a crystal that really has none."], "caution": "The crystal's structure or ground state is in some doubt; see the notes after the results.", "structure": {"cell": {"a": 13.708, "c": 5.694}, "sites": [["Ba", "2a", 0, 0, 0], ["Ba", "8h", 0.1377, 0.4624, 0], ["Y", "8h", 0.1667, 0.7502, 0], ["Y", "8h", 0.3562, 0.5882, 0], ["Ni", "8h", 0.0406, 0.2454, 0], ["O", "2b", 0, 0, 0.5], ["O", "8h", 0.0367, 0.6308, 0], ["O", "16i", 0.0476, 0.8213, 0.2486], ["O", "16i", 0.1466, 0.2593, 0.2448]], "relaxed_in": "r²SCAN+U (U = 2.4 eV on Ni)", "starting_structure": "a guess, made by putting other elements into another crystal's structure, and relaxing or resizing it with learned potentials"}, "values": {"mean_charges_e": {"Ba": 1.53, "Y": 2.18, "Ni": 1.19, "O": -1.42}, "charges_of_unlike_sites_e": {"O1": -1.46, "O2": -1.41, "O3": -1.43, "O4": -1.42}, "mean_basin_volumes_Å3": {"Ba": 23.0, "Y": 12.1, "Ni": 9.6, "O": 13.6}}, "ground_state": {"method": "r²SCAN+U", "program": "our DFT code", "energy_above_hull_meV_per_atom": 0, "magnetic_order": "ferrimagnetic", "kind_of_order_is_decided_in_this_method": false}, "notes_on_the_results": {"notes": ["The remaining notes are on the crystal's structure and ground state.", "The magnetic order is undecided, since the lowest states are too close to rank with confidence.", "The gap depends on the order: in r²SCAN+U and on the same k-points, another state, with opposed spins and no net moment, has a gap that is 0.32 eV wider."]}, "run_times": {"this_property": ["Our DFT code, r²SCAN+U single point with Bader charges (38 atoms, 96 k-points, spin-polarised): 3.6 min on 16 vCPUs (AMD EPYC)."]}}